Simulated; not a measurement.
{"formula": "C8H12N6O3", "space_group": "P-1", "property": "Bader charges", "method": {"name": "r²SCAN+rVV10, with Bader's analysis of the density", "program": "our DFT code", "known_error": "In our tests on over 100 crystals, our DFT code's and VASP's mean charges of an element differed by 0.01 e in the median, and by about 0.3 e at most, in perchlorates, where our DFT code's match a calculation with all the electrons."}, "notes": ["Sites are numbered by element in the order of the structure's list, and are given only where an element's atoms differ by 0.05 e or more.", "A Bader charge is not an oxidation state: in a salt it's usually smaller, and in an alloy it also counts how the atoms share the space.", "Our own script averages the atoms' charges, and gives any maximum of the density on a bond between two like atoms of a non-metal or metalloid to those atoms.", "The remaining notes are on the crystal's structure and ground state.", "In a crystal of molecules, the gap in r²SCAN+rVV10 was typically 35 to 45% narrower than by G₀W₀ in our tests."], "structure": {"cell": {"a": 4.592, "b": 9.865, "c": 12.026, "alpha": 71.04, "beta": 82.65, "gamma": 77.85}, "sites": [["C", "2i", 0.0228, 0.2996, 0.4028], ["C", "2i", 0.0942, 0.721, 0.9305], ["C", "2i", 0.1557, 0.8746, 0.8555], ["C", "2i", 0.2399, 0.2076, 0.349], ["C", "2i", 0.2339, 0.5964, 0.8823], ["C", "2i", 0.3174, 0.8216, 0.0327], ["C", "2i", 0.4457, 0.2547, 0.2557], ["C", "2i", 0.4647, 0.9845, 0.6708], ["H", "2i", 0.0487, 0.0516, 0.1787], ["H", "2i", 0.1455, 0.2766, 0.0521], ["H", "2i", 0.0852, 0.5878, 0.8218], ["H", "2i", 0.1494, 0.8729, 0.4805], ["H", "2i", 0.2603, 0.4954, 0.9555], ["H", "2i", 0.2872, 0.7007, 0.4603], ["H", "2i", 0.3052, 0.5318, 0.3647], ["H", "2i", 0.3514, 0.4729, 0.1976], ["H", "2i", 0.3508, 0.0952, 0.6602], ["H", "2i", 0.3515, 0.465, 0.6368], ["H", "2i", 0.4444, 0.7363, 0.2023], ["H", "2i", 0.4563, 0.0912, 0.8843], ["O", "2i", 0.007, 0.4367, 0.3641], ["O", "2i", 0.2174, 0.6981, 0.0416], ["O", "2i", 0.4492, 0.5969, 0.3503], ["N", "2i", 0.1552, 0.763, 0.5072], ["N", "2i", 0.2883, 0.9253, 0.9332], ["N", "2i", 0.3007, 0.0567, 0.3916], ["N", "2i", 0.3644, 0.8678, 0.7538], ["N", "2i", 0.4389, 0.8222, 0.1265], ["N", "2i", 0.4713, 0.386, 0.1754]], "relaxed_in": "r²SCAN+rVV10", "starting_structure": "a measured one from the Crystallography Open Database"}, "values": {"mean_charges_e": {"C": 0.92, "H": 0.34, "O": -1.23, "N": -1.3}, "charges_of_unlike_sites_e": {"C1": 1.48, "C2": 0.45, "C3": 0.72, "C4": 0.46, "C5": 0.36, "C6": 1.87, "C7": 0.95, "C8": 1.07, "H1": 0.07, "H2": 0.06, "H3": 0.07, "H4": 0.5, "H5": 0.06, "H6": 0.5, "H7": 0.62, "H8": 0.46, "H9": 0.11, "H10": 0.63, "H11": 0.51, "H12": 0.52, "O1": -1.27, "O2": -1.14, "O3": -1.27, "N1": -1.35, "N2": -1.25, "N3": -1.26, "N4": -1.32, "N5": -1.39, "N6": -1.25}, "mean_basin_volumes_Å3": {"C": 6.8, "H": 3.9, "O": 17.0, "N": 14.8}}, "ground_state": {"method": "r²SCAN+rVV10", "program": "our DFT code", "energy_above_hull_meV_per_atom": 154, "magnetic_order": "none"}, "notes_on_the_results": {"notes": ["The basins leave out 4% of the cell, where the density is under 0.001 electrons per bohr³."]}, "run_times": {"this_property": ["Our DFT code, r²SCAN+rVV10 single point with Bader charges (58 atoms, 96 k-points): 51 s on 16 vCPUs (Intel Xeon)."]}}